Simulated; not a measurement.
{"formula": "SrCaCdBiAs", "space_group": "Cmc2_1", "property": "spin–orbit splittings at the band edges", "method": {"name": "r²SCAN with spin–orbit coupling", "program": "dft", "known_error": "In our tests on 11 semiconductors with no atom heavier than tellurium, r²SCAN's split-off energies were typically 5% under the measured ones (in Carrier and Wei, arXiv:cond-mat/0403409), while its gaps are usually too narrow, and its spin splittings have had only one test against measurement (Sakano et al., arXiv:1205.3005)."}, "notes": ["The bands, and so the gap, were made self-consistent with spin–orbit coupling, with no atom moved.", "Coordinates of k are in the reciprocal axes of the conventional cell.", "The remaining notes are on the crystal's structure and ground state.", "The ground state's two gaps alone don't show whether spin–orbit coupling has inverted the bands.", "Without spin–orbit coupling, the gap in r²SCAN+rVV10 of a compound of Pb, Bi or Po can be far wider than the real one, as it is in PbTe and Bi₂Te₃.", "With spin–orbit coupling a gap in r²SCAN+rVV10 is usually too narrow, unless the bands are inverted, so it needn't be nearer the real one than the gap without."], "caution": "Some of these results are doubtful; see the notes after them.", "structure": {"cell": {"a": 4.53, "b": 18.094, "c": 7.138}, "sites": [["Sr", "4a", 0, 0.1868, 0], ["Ca", "4a", 0, 0.0203, 0.2969], ["Cd", "4a", 0, 0.4073, 0.1361], ["Bi", "4a", 0, 0.1754, 0.5054], ["As", "4a", 0, 0.4433, 0.5135]], "relaxed_in": "r²SCAN+rVV10", "starting_structure": "a calculated one from the Open Quantum Materials Database"}, "values": {"r²SCAN_gap_without_the_coupling_eV": 0.64, "r²SCAN_gap_with_the_coupling_eV": 0.32, "valence_top_at": "near k = (0.01, 0, 0)", "conduction_bottom_at": "near k = (0.01, 0, 0)", "valence_spin_splitting_meV": 95, "valence_spin_splitting_coefficient_α_eV_Å": 2.6, "conduction_spin_splitting_meV": 62, "conduction_spin_splitting_coefficient_α_eV_Å": 1.8}, "ground_state": {"method": "r²SCAN+rVV10", "program": "dft", "energy_above_hull_meV_per_atom": 0, "magnetic_order": "none"}, "notes_on_the_results": {"notes": ["In so narrow a gap the coupling may have inverted the bands, which this calculation doesn't check.", "Without the coupling, the valence edge at Γ has three levels within 546 meV. With it, the second pair of levels there lies 352 meV lower than the first, and the third 1.06 eV lower. The closest fit to one threefold level has a split-off energy of 794 meV. That doesn't count as a value, since levels so far apart may be unrelated, and fit by chance.", "Without the coupling, the conduction edge isn't a threefold level that lies clear of the other bands, so it gets no split-off energy.", "Spins at the valence edge: the band's two branches lie 95 meV apart. The edge lies 0.019 Å⁻¹ from Γ, where time reversal makes them meet, and 26 meV higher than the band there. Near Γ they part by 2αk, with a linear coefficient α of 2.64 eV Å along [1 0 0], 0.69 along [0 1 0], and next to nothing at right angles to both. The spins keep mostly to one axis, along [0 1 0]. Their component along it makes up 99% of their squared length, with each direction of k weighted by its splitting squared. But the spin–orbit field that splits the branches keeps less to one axis than the spins do, since they follow it more fully along some axes than along others. The field's share, which is the largest α² over the sum of α² along α's three principal axes, is 94%, and counts as the overall share. Rashba's pattern makes up 59% of the spins' squared length, with the same weights.", "Spins at the conduction edge: the band's two branches lie 62 meV apart. The edge lies 0.019 Å⁻¹ from Γ, where time reversal makes them meet, and 20 meV lower than the band there. Near Γ they part by 2αk, with a linear coefficient α of 1.79 eV Å along [1 0 0], 0.46 along [0 1 0], and next to nothing at right angles to both. The spins keep mostly to one axis, along [0 1 0]. Their component along it makes up 95% of their squared length, with each direction of k weighted by its splitting squared. Rashba's pattern makes up 73% of the spins' squared length, with the same weights."]}, "run_times": {"this_property": ["r²SCAN single point, 2 runs (10 atoms): 19 s (36 k-points) and 58 s (120 k-points) on 4 vCPUs (Intel Xeon).", "r²SCAN single point with band energies (10 atoms, 120 k-points, bands at 102 k-points): 22 s on 16 vCPUs (Intel Xeon).", "r²SCAN single point with band energies (10 atoms, 120 k-points, bands at 8 k-points): 38 s on 4 vCPUs (Intel Xeon).", "r²SCAN+SOC single point with band energies (10 atoms, 48 k-points, with a search for the band edges over many further k-points): 1.8 min on 16 vCPUs (Intel Xeon).", "Together these used 42 vCPU-minutes."]}}